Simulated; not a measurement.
{"film": "amorphous SiBCN with 8% H", "gas": "N₂", "method": "Plane-wave PAW DFT in VASP 6.6.1, at Γ, in fixed periodic cells with one neutral molecule or atom of the gas. The learned potential PET-MAD-S 1.6, with D3, proposed the sites and paths, and chose the optimiser's steps. Any structure here was then relaxed on r²SCAN+rVV10's own forces, with a cutoff of 400 eV and VASP's standard PAW datasets for most non-metals. Those settings also gave the vibrations, and leave multiple bonds such as N₂'s about 1% too long. Energies are single points at those structures, with more accurate datasets and a cutoff of 600 eV, in r²SCAN+rVV10, rev-vdW-DF2, PBE0-D3(BJ) and r²SCAN. The last lacks long-range dispersion, and any of them may prefer another site or path than the first's. Spin is assumed to be absent. Energies have no zero-point or thermal term, unless they say so.", "cells": "The film is modelled by 5 periodic cells, with no surface, which were chosen from 12 for a low energy and a wide gap. Each was built from chosen groups, with no dangling bond, by Wooten, Winer and Weaire's bond switching on our own rough springs, at a chosen 2.3 g/cm³, so its chemistry is assumed, and a deposited film has more defects. The learned potential PET-MAD-S 1.6 then relaxed each, with or without a brief anneal, and kept whichever of 20 or more local disturbances lowered it, and r²SCAN+rVV10 relaxed it to zero stress. Relaxing them broke a few bonds in four of the five, so their gaps may be those of defects. This case tried 5 of them, with their atoms relaxed again in VASP.", "check_against_measurements": "This case has no verdict of its own. r²SCAN+rVV10's medians, with zero-point energy, were compared with measurements by marks that were set beforehand. Plain, melt-quenched amorphous SiO₂ passes, against silica glass. For He, Ne, H₂, O₂, Ar and N₂ the barriers to diffusion are off by 0.11 eV (14%) on average, and the permeabilities, at 200 to 1,000 °C, by a factor of 5. With Kr too, the permeabilities' activation energies are off by 0.16 eV (19%). Ar's barriers are too high, and O₂'s and N₂'s too low. SiO₂ of ordinary density that was built by bond switching is too open: its permeabilities are about 30 times too high, and their activation energies just miss their mark of 25%. A looser set of four barriers to diffusion, whose real films may differ from these cells, is off by 44%, and misses its mark of 35%. He's in amorphous ZrSiO₄ is within 1%, and water's is too low by under 10% in SiO₂ and by about a quarter in porous SiCOH, but H₂'s in hydrogenated carbon is six times too high. Against membranes that probably have pores or defects, with no mark, the activation energies of He and H₂ in SiC:H are six to eight times too high, and in the most methylated SiCOH, He's is about 20% too high and CO₂'s a third of the measured one. So a deposited film may pass a gas far more easily than these cells do.", "known_errors": "These are of the barrier to permeation in r²SCAN+rVV10, with percentages of the values' mean size. A case's cells scatter by 0.42 eV (37%) on average, as a standard deviation, so a median of five is itself rough. In cells of 22 films, nearly all of light elements, eight k-points or single points in a second code (our DFT code) each moved it by under 0.01 eV (under 1%) on average. Relaxing at the final settings moved it by 0.02 eV (1%), mostly through one cell that fell by a fifth. In the learned potential, eight copies of the cell with one molecule lowered it by 0.04 eV (3%) on average, and by up to 0.12 eV, in the 20 that converged. A harder search from another seed gave the same value, to 0.03 eV, in 24 of 28 cells, a lower one in two, a higher one in one, and no path in one. ", "film_alone": {"atoms_in_a_cell": {"Si": 28, "B": 24, "N": 54, "C": 8, "H": 10}, "density_g_per_cm3": 2.39, "median_gap_at_Γ_eV": {"r²SCAN+rVV10": 2.67, "rev-vdW-DF2": 2.27, "PBE0-D3(BJ)": 4.09, "r²SCAN": 2.69}}, "definitions": "A cell's path is the lowest that was found on which the gas can go on without end, in any one direction, through the periodic film. A window is a narrow place between two voids, and a top is a maximum of the energy along a path. The barrier to permeation is the highest top's energy minus the free gas's, and is negative where the whole path lies below that. The barrier to diffusion is that top's energy minus the cell's lowest site's, for a gas that has come to equilibrium among the sites. The gas has to stay whole, with no new covalent bond, though it may bind to a metal's ion, and H₂O, NH₃, HF and H₂ to any cation. Nothing here includes pinholes, cracks, grain boundaries, pores wider than a cell or transport after a reaction, any of which can carry far more in a real film. The potential searched the windows, dropping any hop in which the gas reacts, and it alone shows that a path joins up. DFT converged those of its tops that could be the highest, and their rivals, and then relaxed to both sides of the highest. A ring is a loop of the film's bonds at that top. The gas is followed in straight lines from the top to the minima on both sides, and may cross the smallest ring well before or after the top, which counts only if that ring is still whole. A larger ring is also named if one was found around the gas at the top. A top's lowest vibration is taken for the one along the path, and is left out. The gas's vibrations are harmonic, with the film held. One whose force constant is negative or under 0.05 eV/Å² is listed as soft, and is raised to that wherever it's used. The film's strain energy is that of its atoms as they stand, with the gas taken away, minus the relaxed film's. Two of the film's atoms count as bonded up to 0.33 Å beyond their covalent radii's sum, but not a metal to a metal, Si or Ge, nor two cations that only share an edge. A bond is listed as broken or made only if their distance also changes by more than 0.5 Å.", "cells_with_a_value": 5, "doubts": ["Some of these results are doubtful; see the notes after them."], "median_barrier_to_permeation_eV": {"r²SCAN+rVV10": 1.29, "rev-vdW-DF2": 1.39, "PBE0-D3(BJ)": 1.23, "r²SCAN": 1.57}, "methods_with_dispersion_agree_on_that": {"on_the_sign": true, "spread_eV": 0.16, "as_a_percent_of_r²SCAN+rVV10's": 12}, "median_barrier_to_diffusion_eV": {"rev-vdW-DF2": 1.75, "PBE0-D3(BJ)": 1.6, "r²SCAN": 1.69}, "r²SCAN+rVV10's_medians_with_the_gas's_zero-point_energy_eV": {"permeation": 1.35, "diffusion": 1.69}, "rough_permeability": {"about": "By transition-state theory at each cell's highest top alone: (kT/h) × (q_top/q_gas) × exp(−E/kT) × L²/(3V) ÷ RT. E is the barrier to permeation with no zero-point energy, L the path's repeat and V the cell's volume. q_top is the partition function of the gas's vibrations there, less the lowest, and q_gas the free ideal gas's in a unit volume, both from the bottoms of their wells. Every method takes r²SCAN+rVV10's vibrations. For a dilute gas, the flux through a film is this times the difference in pressure, divided by the thickness. It leaves out other paths and tops, tunnelling, the film's own motion and any change in the film on heating. It's therefore uncertain by a power of ten at best, and by many where the barrier is high, the film is cold or the cells differ.", "median_log10_of_mol_per_m_s_Pa": {"25 °C": {"r²SCAN+rVV10": -38.1, "rev-vdW-DF2": -39.9, "PBE0-D3(BJ)": -37.2, "r²SCAN": -42.9}, "200 °C": {"r²SCAN+rVV10": -29.7, "rev-vdW-DF2": -30.8, "PBE0-D3(BJ)": -29.2, "r²SCAN": -32.7}, "400 °C": {"r²SCAN+rVV10": -25.4, "rev-vdW-DF2": -26.2, "PBE0-D3(BJ)": -25.0, "r²SCAN": -27.5}}, "r²SCAN+rVV10's_in_each_cell": {"25 °C": [-36.2, -27.2, -49.7, -86.4, -38.1], "200 °C": [-28.4, -22.8, -37.0, -60.3, -29.7], "400 °C": [-24.5, -20.4, -30.6, -47.1, -25.4]}}, "by_cell": {"cell 1": {"search": "The potential tried 71 windows and relaxed 11 hops among 22 sites, in 15,150 force calls. The path repeats after 11.1 Å. DFT was run at 1 of its 5 tops, and at 0 of rival paths.", "highest_top": {"energy_above_the_free_gas_eV": {"r²SCAN+rVV10": 1.18, "rev-vdW-DF2": 1.32, "PBE0-D3(BJ)": 1.13, "r²SCAN": 1.47}, "r²SCAN+rVV10": {"it_is": "a converged saddle", "zero-point_energy_above_the_free_gas's_eV": 0.06, "gas's_wavenumbers_per_cm": [160, 180, 270, 330, 2470], "gas's_bonds_Å": [1.113], "nearest_contacts_Å": "N···H 2.21, N···N 2.55, N···N 2.57, N···N 2.72, N···N 2.78, N···B 2.79", "gas's_Bader_charge": -0.06, "from_its_centre_to_the_untouched_film's_nearest_atom_Å": 1.91, "film's_largest_move_Å": "H 0.50", "film's_strain_energy_eV": 0.35, "film's_bonds_changed": "none", "gas's_atoms_from_its_centre_Å": "N 0.19 -0.37 0.36; N -0.19 0.37 -0.36", "film's_atoms_within_4_Å_of_that_centre": "H 1.65 -0.17 -1.44; N 1.47 1.60 1.35; N -1.61 -1.48 -1.46; N -2.68 -0.06 0.67; N 2.57 -0.01 -1.04; Si -2.36 -1.63 0.06; Si 2.61 1.36 0.09; B -2.00 -0.42 -2.33; N -1.37 -2.66 0.95; H -1.50 2.43 1.54; B -3.32 0.75 -0.32; N -0.89 3.12 1.09; Si 1.44 1.08 3.03; B -2.85 0.06 2.11; Si 0.66 3.04 1.75; H 2.00 -2.13 -2.11; H 0.92 -1.21 3.33; N 0.59 -0.30 3.62; N -2.09 -0.84 2.91; C -3.17 0.48 -1.88"}}, "barrier_to_diffusion_eV": {"r²SCAN+rVV10": 1.51, "rev-vdW-DF2": 1.61, "PBE0-D3(BJ)": 1.44, "r²SCAN": 1.49}, "the_step_across_that_top_in_r²SCAN+rVV10": {"gas's_move_Å": 6.3, "film's_largest_move_Å": 0.2, "smallest_ring_found_that_the_gas_passes_through": "Si₈B₃N₁₁", "top_above_the_minima_on_its_two_sides,_at_the_relaxations'_settings_eV": [1.52, 1.52]}}, "cell 2": {"search": "The potential tried 71 windows and relaxed 14 hops among 13 sites, in 18,348 force calls. The path repeats after 11.1 Å. DFT was run at 1 of its 3 tops, and at 1 of rival paths.", "highest_top": {"energy_above_the_free_gas_eV": {"r²SCAN+rVV10": 0.66, "rev-vdW-DF2": 0.76, "PBE0-D3(BJ)": 0.68, "r²SCAN": 0.94}, "r²SCAN+rVV10": {"it_is": "the highest of a few structures that were relaxed across the path, as no saddle converged near the proposed one", "zero-point_energy_above_the_free_gas's_eV": 0.05, "gas's_wavenumbers_per_cm": [140, 190, 240, 310, 2420], "gas's_bonds_Å": [1.116], "nearest_contacts_Å": "N···H 1.77, N···H 2.24, N···Si 2.42, N···N 2.72, N···N 2.72, N···N 2.74", "gas's_Bader_charge": -0.11, "from_its_centre_to_the_untouched_film's_nearest_atom_Å": 1.69, "film's_largest_move_Å": "H 0.71", "film's_strain_energy_eV": 0.28, "film's_bonds_changed": "none", "gas's_atoms_from_its_centre_Å": "N -0.25 0.32 -0.38; N 0.25 -0.32 0.38", "film's_atoms_within_4_Å_of_that_centre": "H -0.30 0.10 2.02; H 1.94 -1.79 0.28; Si -0.43 -0.05 -2.77; N -0.97 0.50 2.67; N -0.32 -1.77 -2.34; N 1.91 -2.22 -0.63; B 2.50 0.40 -1.65; N 0.66 2.94 -0.46; C 1.44 0.50 -2.81; Si 0.43 -2.94 -1.21; B 2.02 2.50 -0.06; H -1.09 -2.97 0.62; N -2.17 0.47 -2.33; N 2.81 1.46 -0.72; N 0.04 2.76 1.86; B -0.24 3.36 0.54; B -0.66 1.91 2.88; N -0.43 -3.57 0.13; H 0.68 3.47 -1.34; B 2.88 -1.91 -1.65; Si -2.08 -0.76 3.20; N -2.43 -2.20 2.28"}}, "barrier_to_diffusion_eV": {"r²SCAN+rVV10": 1.01, "rev-vdW-DF2": 1.06, "PBE0-D3(BJ)": 1.01, "r²SCAN": 1.0}}, "cell 3": {"search": "The potential tried 71 windows and relaxed 12 hops among 20 sites, in 16,194 force calls. The path repeats after 11.2 Å. DFT was run at 1 of its 2 tops, and at 0 of rival paths.", "highest_top": {"energy_above_the_free_gas_eV": {"r²SCAN+rVV10": 1.96, "rev-vdW-DF2": 2.08, "PBE0-D3(BJ)": 1.92, "r²SCAN": 2.26}, "r²SCAN+rVV10": {"it_is": "a converged saddle", "zero-point_energy_above_the_free_gas's_eV": 0.07, "gas's_wavenumbers_per_cm": [210, 240, 290, 360, 2450], "gas's_bonds_Å": [1.113], "nearest_contacts_Å": "N···H 1.91, N···H 2.13, N···B 2.27, N···N 2.49, N···N 2.56, N···N 2.60", "gas's_Bader_charge": -0.09, "from_its_centre_to_the_untouched_film's_nearest_atom_Å": 1.4, "film's_largest_move_Å": "H 0.70", "film's_strain_energy_eV": 0.64, "film's_bonds_changed": "none", "gas's_atoms_from_its_centre_Å": "N 0.13 -0.11 0.53; N -0.13 0.11 -0.53"}}, "barrier_to_diffusion_eV": {"r²SCAN+rVV10": 2.34, "rev-vdW-DF2": 2.47, "PBE0-D3(BJ)": 2.29, "r²SCAN": 2.38}, "the_step_across_that_top_in_r²SCAN+rVV10": {"gas's_move_Å": 11.0, "film's_largest_move_Å": 0.1, "smallest_ring_found_that_the_gas_passes_through": "Si₃B₄CN₆", "top_above_the_minima_on_its_two_sides,_at_the_relaxations'_settings_eV": [2.36, 2.37]}}, "cell 4": {"search": "The potential tried 71 windows and relaxed 12 hops among 20 sites, in 15,874 force calls. The path repeats after 11.2 Å. DFT was run at 1 of its 6 tops, and at 0 of rival paths.", "highest_top": {"energy_above_the_free_gas_eV": {"r²SCAN+rVV10": 4.11, "rev-vdW-DF2": 4.02, "PBE0-D3(BJ)": 4.1, "r²SCAN": 4.43}, "r²SCAN+rVV10": {"it_is": "a converged saddle", "zero-point_energy_above_the_free_gas's_eV": 0.08, "gas's_wavenumbers_per_cm": [260, 340, 410, 460, 2280], "gas's_bonds_Å": [1.13], "nearest_contacts_Å": "N···N 2.26, N···N 2.38, N···H 2.40, N···Si 2.42, N···Si 2.43, N···N 2.45", "gas's_Bader_charge": -0.22, "from_its_centre_to_the_untouched_film's_nearest_atom_Å": 1.17, "film's_largest_move_Å": "H 2.79", "film's_strain_energy_eV": 1.43, "film's_bonds_changed": "none", "gas's_atoms_from_its_centre_Å": "N -0.08 0.56 0.00; N 0.08 -0.56 0.00", "film's_atoms_within_4_Å_of_that_centre": "N -0.33 0.57 2.25; Si -0.09 0.18 -2.39; Si 1.36 0.02 1.98; B -2.34 -0.09 -0.70; N 1.43 0.93 -1.81; N -1.80 0.55 -1.75; N 2.51 0.29 0.58; H 1.23 -1.64 -1.80; N 0.39 -1.43 -2.33; B 2.48 0.97 -0.77; Si -1.95 -0.17 2.01; C -2.76 -0.79 0.40; N 1.21 -1.67 2.25; H -0.31 1.18 3.08; N -1.40 -3.10 0.16; H 1.83 1.38 -2.63; B -2.47 -2.41 -0.57; C -1.65 -1.94 2.63; B -1.45 -3.06 1.56; Si -0.67 -2.68 -2.62; N -2.29 -2.52 -2.04; B 0.50 3.82 -0.96"}}, "barrier_to_diffusion_eV": {"r²SCAN+rVV10": 4.32, "rev-vdW-DF2": 4.17, "PBE0-D3(BJ)": 4.3, "r²SCAN": 4.32}, "the_step_across_that_top_in_r²SCAN+rVV10": {"gas's_move_Å": 6.7, "film's_largest_move_Å": 0.7, "smallest_ring_found_that_the_gas_passes_through": "Si₃B₂CN₄", "top_above_the_minima_on_its_two_sides,_at_the_relaxations'_settings_eV": [3.03, 4.29]}}, "cell 5": {"search": "The potential tried 71 windows and relaxed 15 hops among 18 sites, in 16,281 force calls. The path repeats after 11.5 Å. DFT was run at 1 of its 4 tops, and at 0 of rival paths.", "highest_top": {"energy_above_the_free_gas_eV": {"rev-vdW-DF2": 1.39, "PBE0-D3(BJ)": 1.23, "r²SCAN": 1.57}, "r²SCAN+rVV10": {"it_is": "a converged saddle", "zero-point_energy_above_the_free_gas's_eV": 0.06, "gas's_wavenumbers_per_cm": [200, 220, 260, 320, 2460], "gas's_bonds_Å": [1.114], "nearest_contacts_Å": "N···H 1.93, N···H 1.98, N···H 2.47, N···N 2.59, N···B 2.65, N···N 2.67", "gas's_Bader_charge": -0.07, "from_its_centre_to_the_untouched_film's_nearest_atom_Å": 1.59, "film's_largest_move_Å": "H 0.62", "film's_strain_energy_eV": 0.42, "film's_bonds_changed": "none", "gas's_atoms_from_its_centre_Å": "N -0.07 0.16 0.53; N 0.07 -0.16 -0.53", "film's_atoms_within_4_Å_of_that_centre": "H 0.19 -1.43 1.60; H -0.82 -1.32 -1.86; N 0.44 -2.30 1.15; H 2.24 0.91 -1.01; B -2.56 0.74 -0.17; N 2.40 1.20 -0.03; N -1.94 1.46 -1.23; N -0.17 2.91 0.57; N -2.46 1.27 1.17; Si 1.43 2.68 -0.13; N 0.69 2.48 -1.71; Si -0.89 2.83 -1.00; N -1.72 -1.68 -2.18; Si 3.28 -0.08 0.73; B 1.82 -2.65 1.19; N -3.41 -0.43 -0.41; N 2.94 -1.71 1.27; Si -0.88 -3.40 0.95; Si -2.90 -1.99 -0.94; N -2.39 -2.74 0.55; H -0.23 -0.25 -3.73; B -3.02 0.46 2.40; B -2.47 1.95 -2.44"}}, "barrier_to_diffusion_eV": {"rev-vdW-DF2": 1.75, "PBE0-D3(BJ)": 1.6, "r²SCAN": 1.69}, "the_step_across_that_top_in_r²SCAN+rVV10": {"gas's_move_Å": 7.1, "film's_largest_move_Å": 0.0, "smallest_ring_found_that_the_gas_passes_through": "Si₅B₂N₇", "top_above_the_minima_on_its_two_sides,_at_the_relaxations'_settings_eV": [1.64, 1.68]}}}, "notes_on_the_results": {"doubts": ["The gas broke up or bonded to the film in 141 of the learned potential's 784 relaxations to a site. Those runs are left out. Many starts force it into tight places, so that share isn't a likelihood. Such a reaction could hold it more tightly, or carry it through in another form. A path also has to go round any hop in which it reacts, which can make the barrier far higher.", "At cell 1's lowest site, the film has settled 0.04 eV below its first form, even with the gas taken out, so that energy counts from the settled film.", "The relaxations from the two sides of cell 2's highest top ended in about the same place, so DFT hasn't shown what it joins.", "At cell 4's highest top, the film has settled 0.22 eV below its first form, even with the gas taken out, so that energy counts from the settled film."]}, "run_times": ["r²SCAN+rVV10 relaxation and vibrations of the free gas, in VASP (2 atoms): 443 s on 16 vCPUs (Intel Xeon).", "single points in r²SCAN+rVV10, then rev-vdW-DF2, then r²SCAN, then PBE0-D3(BJ), in VASP, 18 runs (2 to 126 atoms): 156 to 1,474 s each on 16 vCPUs (AMD EPYC, Intel Xeon).", "r²SCAN+rVV10 relaxation of the film alone, in VASP, 10 runs (124 atoms): 159 to 439 s each on 16 vCPUs (AMD EPYC, Intel Xeon).", "the search for sites and paths with the learned potential PET-MAD-S 1.6, 5 runs (126 atoms): 2,398 to 4,003 s each on 16 vCPUs (AMD EPYC, Intel Xeon).", "r²SCAN+rVV10 relaxation of the gas at a site, in VASP, 14 runs (126 atoms): 185 to 921 s each on 16 vCPUs (AMD EPYC, Intel Xeon).", "r²SCAN+rVV10 search for the saddle at a top, in VASP, 6 runs (126 atoms): 391 to 2,265 s each on 16 vCPUs (AMD EPYC).", "r²SCAN+rVV10 relaxations from both sides of the highest top, in VASP, 5 runs (126 atoms): 2,073 to 3,237 s each on 16 vCPUs (AMD EPYC, Intel Xeon).", "single points in r²SCAN+rVV10, in VASP, 10 runs (124 atoms): 173 to 386 s each on 16 vCPUs (AMD EPYC, Intel Xeon).", "r²SCAN+rVV10 vibrations of the gas in the held film, in VASP, 10 runs (126 atoms): 521 to 842 s each on 16 vCPUs (AMD EPYC, Intel Xeon)."]}